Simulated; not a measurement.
{"formula": "TiPdSb", "space_group": "Pnma", "property": "orbital make-up of the electronic states", "method": {"name": "r²SCAN, with Löwdin's projections of the states", "program": "our DFT code", "known_error": "In our tests on 61 crystals, our DFT code and VASP agreed within 0.05 eV on a centre and 1 point on a share nine times in ten, but another choice of orbitals often changes a share by 10 to 60% of itself, and typically moves a centre by 0.1 eV, or by 0.3 for an early metal's d and 0.7 for a metal's p."}, "notes": ["Our DFT code projects the states on free atoms' orbitals, made orthogonal by Löwdin's method, and our own script averages over energy, so counts and shares are approximate.", "A shell's centre is the mean energy of the middle 80% of its filled states, over all its element's atoms, and its marks are the means around their 10% and 90% points. Its count includes its share of the bonds, so a formally empty shell has one too.", "Energies are from the Fermi level, and states are counted down to −12 eV, or −17 for Ti 3d, Sb 5s and Sb 5p. A shell may have gaps between its marks, so its centre is a mean and needn't be a level. Weight in a distant band can pull a mark far out, and the centre too.", "Densities of states are of both spins, and are converged to about 5%, except beside narrow peaks and in dips. Those at the Fermi level are averaged over about 0.1 eV, so beside a steep edge they take in its tail.", "The rest of the states lies in shells that aren't named, such as most elements' outer s, or in no orbital, as between the atoms. Most metals' empty p shells aren't projected on, so their neighbours' counts and shares take in part of that weight.", "These states are calculated without spin–orbit coupling, which would split Sb 5p.", "The remaining notes are on the crystal's structure and ground state.", "r²SCAN can give a metal moments that are too large, or that the real one lacks, and can choose the wrong order."], "structure": {"cell": {"a": 6.632, "b": 4.216, "c": 7.883}, "sites": [["Ti", "4c", 0.0351, 0.25, 0.1943], ["Pd", "4c", 0.1377, 0.25, 0.5597], ["Sb", "4c", 0.2357, 0.25, 0.8823]], "relaxed_in": "r²SCAN", "starting_structure": "a calculated one from the Alexandria database"}, "values": {"filled_shells": {"Ti 3d": {"electrons_per_atom": 2.9, "centre_eV": -1.81, "lower_mark_eV": -5.2, "upper_mark_eV": -0.3}, "Pd 4d": {"electrons_per_atom": 9.4, "centre_eV": -3.91, "lower_mark_eV": -5.6, "upper_mark_eV": -2.1}, "Sb 5s": {"electrons_per_atom": 1.5, "centre_eV": -10.82, "lower_mark_eV": -11.6, "upper_mark_eV": -6.5}, "Sb 5p": {"electrons_per_atom": 3.7, "centre_eV": -4.21, "lower_mark_eV": -6.3, "upper_mark_eV": -1.4}}, "states_at_the_fermi_level_per_eV_per_atom": 0.39, "mean_states_per_eV_per_atom_in_ranges_from_the_fermi_level": {"−1.5 to 0 eV": 0.56, "−0.3 to 0 eV": 0.4, "0 to 0.3 eV": 0.64, "0 to 1.5 eV": 1.02}, "shares_at_the_fermi_level_percent": {"Ti 3d": 82, "Pd 4d": 7, "Sb 5p": 4, "Sb 5s": 1, "the rest": 6}, "states_at_the_fermi_level_per_eV_per_atom_of_its_element": {"Ti 3d": 0.95, "Pd 4d": 0.087, "Sb 5s": 0.01, "Sb 5p": 0.041}}, "ground_state": {"method": "r²SCAN", "program": "our DFT code", "energy_above_hull_meV_per_atom": 74, "magnetic_order": "ferromagnetic"}, "notes_on_the_results": {"notes": ["Within 1.5 eV of the Fermi level the density of states, per eV and atom and averaged over about 0.1 eV, is highest (1.33) at +1.35 eV. Within 1.5 eV of the Fermi level it is lowest (0.35) at −0.05 eV."]}, "run_times": {"this_property": ["Our DFT code, r²SCAN single point with density of states (12 atoms, 270 k-points, 1,440-point k-mesh for the density of states, spin-polarised): 1.9 min on 16 vCPUs (Intel Xeon)."]}}